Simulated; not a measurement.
{"formula": "Cs2La4Cu4S9", "space_group": "C2/m", "property": "spin–orbit splittings at the band edges", "method": {"name": "r²SCAN with spin–orbit coupling", "program": "dft", "known_error": "In our tests on 11 semiconductors with no atom heavier than tellurium, r²SCAN's split-off energies were typically 5% under the measured ones (in Carrier and Wei, arXiv:cond-mat/0403409), while its gaps are usually too narrow, and its spin splittings have had only one test against measurement (Sakano et al., arXiv:1205.3005)."}, "notes": ["The bands, and so the gap, were made self-consistent with spin–orbit coupling, with no atom moved.", "The crystal has an inversion, which with time reversal keeps every level twofold, so no band's spins are split.", "Coordinates of k are in the reciprocal axes of the conventional cell.", "The remaining notes are on the crystal's structure and ground state.", "r²SCAN+rVV10 puts Cu's and Ag's filled d levels too high, so such a compound's gap is typically 0.6 to 1.1 eV too narrow, and can close."], "values": {"r²SCAN_gap_without_the_coupling_eV": 0.75, "r²SCAN_gap_with_the_coupling_eV": 0.75, "valence_top_at": "Γ", "conduction_bottom_at": "zone-boundary point k = (1, 0, −0.5)", "valence_spin_splitting_meV": 0, "valence_spin_splitting_coefficient_α_eV_Å": 0, "conduction_spin_splitting_meV": 0, "conduction_spin_splitting_coefficient_α_eV_Å": 0}, "structure": {"cell": {"a": 14.321, "b": 4.096, "c": 16.899, "beta": 107.01}, "sites": [["Cs", "4i", 0.0297, 0, 0.7617], ["La", "4i", 0.2279, 0, 0.6018], ["La", "4i", 0.3475, 0, 0.9478], ["Cu", "4i", 0.2277, 0, 0.2082], ["Cu", "4i", 0.4287, 0, 0.5359], ["S", "2a", 0, 0, 0], ["S", "4i", 0.1385, 0, 0.4282], ["S", "4i", 0.2961, 0, 0.1], ["S", "4i", 0.3345, 0, 0.7758], ["S", "4i", 0.4048, 0, 0.3887]], "relaxed_in": "r²SCAN+rVV10", "starting_structure": "a calculated one from the Open Quantum Materials Database"}, "ground_state": {"method": "r²SCAN+rVV10", "program": "dft", "energy_above_hull_meV_per_atom": 32, "magnetic_order": "none"}, "notes_on_the_results": {"notes": ["Without the coupling, neither edge is a threefold level that lies clear of the other bands, so no split-off energy is given."]}, "run_times": {"this_property": ["r²SCAN single point (19 atoms, 24 k-points): 29 s on 4 vCPUs (Intel Xeon).", "r²SCAN single point (19 atoms, 90 k-points): 20 s on 16 vCPUs (Intel Xeon).", "r²SCAN single point with band energies, 2 runs (19 atoms, 64 k-points): 11 s (bands at 22 k-points) and 51 s (bands at 112 k-points) on 16 vCPUs (Intel Xeon).", "r²SCAN+SOC single point with band energies (19 atoms, 40 k-points, with a search for the band edges over many further k-points): 29 s on 16 vCPUs (Intel Xeon).", "Together these used 32 vCPU-minutes."]}}